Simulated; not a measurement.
{"title": "SF₄ breaking its S–F bond, on bare bixbyite In₂O₃(111)", "sort": "an etchant's dissociation", "process": "chemical etching, by neutral molecules or atoms in a vacuum, with no ions, light or solvent", "equation": "the surface + SF₄(g) → F (on 2 In) + SF₃ (on 1 O)", "notation": "A star marks an atom that is bound to the rest of the solid, a dot a dangling bond, and (g) one molecule or atom in the gas.", "surface": "bare bixbyite In₂O₃(111).", "molecules": ["SF₄, sulfur tetrafluoride"], "series": [{"series": "A molecule breaks one of its bonds on a bare surface (the surface: bare bixbyite In₂O₃(111))", "what_changes": "the etchant", "here": "SF₄"}, {"series": "A molecule breaks one of its bonds on a bare surface (the etchant: SF₄)", "what_changes": "the surface and its site", "here": "bare bixbyite In₂O₃(111)"}], "method": {"slab": "The slab was cut from the bulk crystal, with 3 trilayers, of which the lowest is held. Its back is bare and relaxed. For this record DFT relaxed all but the 40 held atoms of the slab's 120 (In₄₈O₇₂), in a periodic cell of 14.32 by 14.32 Å at 120° (1.78 nm²) that is 25 Å high. The cell's sides and the held atoms' places were set beforehand, with our DFT code, another plane-wave PAW code.", "dft": "Plane-wave PAW DFT in VASP 6.6.1, with a cutoff of 500 eV, the Γ point alone, Gaussian smearing of 0.01 eV and a dipole correction. Each gas is one molecule in a box, at the same cutoff. The PAW datasets are VASP's F_GW_new, In_d, O_GW_new and S_h, whose projectors are applied in real space on slabs. Structures were converged on r²SCAN+rVV10's own forces, to 0.03 eV/Å unless a doubt says otherwise, by our optimiser, in which a learned potential only chooses the next point. Each energy is then a single point from a fresh start, with its total moment held at a whole number. Where a closed shell on a slab had orbitals that polarise easily, or a narrow gap, a start with opposed moments was tried too, and a triplet if that won, if the gap was narrow or, in r²SCAN+rVV10, if one atom had filled and empty levels close together. A molecule with a small gap was tried at other total moments. Other methods began from r²SCAN+rVV10's moments, and on a slab kept an open shell's total. The lowest state is given, and that search can miss a lower one. The values in HSE06-D3(BJ), rev-vdW-DF2 and RPBE are such single points on r²SCAN+rVV10's structures, and not those methods' own minima or saddles. RPBE has no dispersion term, so can put a state that dispersion binds, as it does a large adsorbed molecule, far too high. Short launches in RPBE start each run, seed its spins, and print the charges of r²SCAN+rVV10's orbitals, which they then hold still. Their energies and forces, of which VASP can warn, aren't used. HSE06's exact exchange is on VASP's coarser grid (PRECFOCK = Fast), which by an estimate puts about 1% of such cases off by 0.02 to 0.05 eV, or over 10% of a small value.", "search": "Paths were searched with the potential PET-MAD (PET-MAD-S 1.6, learned from r²SCAN without spin), with D3(BJ) added. From 16 choices of reacting atoms it relaxed 80 poses with the bonds half made, tried to climb from 16 of them to saddles, and drove the bonds from 10 other starts, and found 9 paths, repeats included. One of the lowest paths was then tried in DFT. A lower path, or another reaction altogether, may exist. Any barrier between the gas and the path's start wasn't searched for in DFT. Beside those counts, a second search from 40 new starts, with another learned potential, offered DFT two further paths. The lowest product was sought from poses of the whole gas, and then by 205 relaxations in another learned potential, with the fragments set down at random sites or as in like cases' products. DFT relaxed 4 of the forms that those searches gave. The times that are listed leave out those searches' runs on the potentials.", "zero_point_terms": "They are harmonic, from the vibrations of 13 atoms at and around the reacting bonds, with all the others held. DFT's are from central differences of 0.03 Å, which soften the turning of an X–H, so that a free H₂'s or HF's reads up to about 200i cm⁻¹. "}, "known_errors": ["This sort of step hasn't been checked against measurements. Where 17 saddles from the same search were set against experiments, mostly for small molecules on silicon and metals, r²SCAN+rVV10's energy from the gas was off by 0.38 eV on average (70% of their mean size), and too low in 16. These checks, and any counts of repeated searches, are from calculations in our DFT code, another code. The quickest 26 of 28 steps that were searched afresh in both codes had the same sort of outcome, though in one a search found only a part of the path. Their r²SCAN+rVV10 barriers and other energies differed by a mean 0.018 eV (under 2%), and by at most 0.05 eV but for two reaction energies (0.13 and 0.28 eV), whose searches probably found different products. The other 2 weren't compared.", "In a random 44 steps with a whole barrier, a harder search from another seed moved that by a mean 0.04 eV (3%), and lowered no highest saddle by over 0.05 eV, but in two it found only a barrier 0.3 or 0.5 eV (5 or 48%) higher. Of eight with a partial or stray path, it lowered one by 1.05 eV (75% of those barriers' mean). Of 11 with no barrier, it gave a saddle in one. ", "Energies are electronic ones, extrapolated to no smearing, with no zero-point, thermal or entropy terms and no spin–orbit coupling. They hold for this slab and coverage, and the slab's size wasn't varied for this case."], "reacting_bonds": {"mechanism_searched": "One S–F bond parts. The halves were drawn towards open atoms of the surface, but are free to end anywhere, or to part further.", "site_and_mechanism": "with F drawn to In and S to O", "bonds_to_break": ["F124–S121"], "pairs_that_the_search_drew_together": ["In103–F124", "O118–S121"]}, "outcome": "No barrier was found along this path. DFT followed it downhill to the reacted state. It starts 0.27 eV below the reactants apart, with the gas's nearest atom 3.2 Å from one of the surface's. The gas can also stay whole, as the adsorbed complex, and the barrier from that is unknown. The lowest product found with no other bond of the gas parted, no halogen in an anion's site and no new bond between anions is another form of F (on 2 In) + SF₃ (on 1 O). DFT also met a lower product, in which another of the gas's bonds is stretched by over a fifth, for a reaction energy of -3.05 eV in r²SCAN+rVV10. DFT also met a lower product, in which F122 has taken O119's site, for a reaction energy of -3.83 eV in r²SCAN+rVV10.", "values": [{"quantity": "barrier from the path's start to its end", "definition": "No saddle was found, in r²SCAN+rVV10. The other methods didn't test that.", "eV": {"r²SCAN+rVV10": 0.0}}, {"quantity": "adsorption energy", "definition": "The energy of the adsorbed complex less that of the reactants apart. It's negative where the gas binds, before any of its bonds parts. In that state it already has a chemical bond to the surface (O109–S121 at 2.01 Å). Only places near the reacting sites were searched.", "eV": {"r²SCAN+rVV10": -0.8, "HSE06-D3(BJ)": -0.54, "rev-vdW-DF2": -0.59, "RPBE": 0.28}, "agreement": "The slab's 3 methods with dispersion agree on the sign, and span 0.26 eV, or 32% of r²SCAN+rVV10's value. RPBE, without dispersion, has the opposite sign to r²SCAN+rVV10.", "zero_point_term_to_add_eV": {"r²SCAN+rVV10": 0.01}}, {"quantity": "reaction energy", "definition": "The energy of the path's end less that of the reactants apart. It's negative where the step releases energy. The product is the minimum in which this path ends, and may not be the lowest.", "eV": {"r²SCAN+rVV10": -2.01, "HSE06-D3(BJ)": -1.87, "rev-vdW-DF2": -1.7, "RPBE": -0.95}, "agreement": "The slab's 3 methods with dispersion agree on the sign, and span 0.31 eV, or 15% of r²SCAN+rVV10's value. RPBE, without dispersion, has the same sign as r²SCAN+rVV10.", "zero_point_term_to_add_eV": {"r²SCAN+rVV10": 0.01}}, {"quantity": "reaction energy to the lowest product found", "definition": "The energy of the same bond's splitting, to the lowest product of a separate search over sites and conformers, which a learned potential proposed and DFT relaxed. No path to that product was calculated. This case's series take this value. In it S121 is bonded to O118, F123, F124 and F125; F122 is bonded to In103 and In99.", "eV": {"r²SCAN+rVV10": -2.59, "HSE06-D3(BJ)": -2.46, "rev-vdW-DF2": -2.19, "RPBE": -1.36}, "agreement": "The slab's 3 methods with dispersion agree on the sign, and span 0.40 eV, or 15% of r²SCAN+rVV10's value. RPBE, without dispersion, has the same sign as r²SCAN+rVV10."}], "states": {"about": "All of these are r²SCAN+rVV10's, unless a key names another method. An atom's number is its place in the cell, and a bonded neighbour is any atom within about 1.3 times the sum of the covalent radii, which at a saddle can be a mere contact. Energies count from the surface before the step, with any arriving gas far away. A slab's gap and edges are those of the whole thin slab at its k-points, surface states and underside included, so they aren't the material's own. Where a molecule has no bound empty level, its LUMO is a state of its box. The dipole is the whole cell's, and is positive where its positive end is on top. Bader's charges are from VASP's smooth valence density, in basins that critic2 found, and in tests lay up to 0.23 e from those of our DFT code (about 6% of Si's, and 10% of H's). ", "in_order": [{"state": "the surface before the step", "is": "a minimum", "bonded_neighbours_Å": {"In103": "O118 2.11, O83 2.14, O115 2.16, O85 2.16, O88 2.17", "O118": "In103 2.11, In100 2.16, In95 2.16"}, "bader_charges_e": {"In103": 1.86, "O118": -1.22}, "gap_eV": {"r²SCAN+rVV10": 1.39, "HSE06-D3(BJ)": 2.35}, "band_edges_from_the_vacuum_eV": {"r²SCAN+rVV10": {"highest_filled": -6.52, "lowest_empty": -5.13}, "HSE06-D3(BJ)": {"highest_filled": -7.22, "lowest_empty": -4.87}}, "dipole_e_Å": -0.04}, {"state": "the arriving gas", "is": "a molecule of SF₄", "lengths_Å": {"F124–S121": 1.67}, "bonded_neighbours_Å": {"S121": "F122 1.56, F123 1.56, F124 1.67, F125 1.67", "F124": "S121 1.67"}, "bader_charges_e": {"S121": 2.6, "F124": -0.65}, "homo_lumo_gap_eV": {"r²SCAN+rVV10": 5.7, "HSE06-D3(BJ)": 7.05}}, {"state": "the adsorbed complex", "is": "a minimum off the path, the lowest that was found with the gas whole, which may lie at another site", "energy_eV": -0.8, "lengths_Å": {"F124–S121": 1.71, "F125–In106": 2.35, "S121–O109": 2.01}, "bonded_neighbours_Å": {"In106": "O115 2.07, O111 2.13, O80 2.16, O88 2.27, O109 2.28, F125 2.35", "O109": "S121 2.01, In107 2.18, In106 2.28, In99 2.28", "S121": "F122 1.59, F123 1.62, F124 1.71, F125 1.83, O109 2.01", "F124": "S121 1.71, In107 2.57", "F125": "S121 1.83, In106 2.35"}, "bader_charges_e": {"In106": 1.94, "O109": -1.15, "S121": 2.33, "F124": -0.64, "F125": -0.65, "sum over the atoms from the gas": -0.26}, "gap_eV": {"r²SCAN+rVV10": 1.41, "HSE06-D3(BJ)": 2.37}, "dipole_e_Å": -0.41, "other_bonds_since_the_reactants": "In106–F125, In107–F124 and O109–S121 formed"}, {"state": "the path's start", "is": "no minimum, but the point from which DFT's free relaxation began, as the potential's search placed it", "energy_eV": -0.27, "lengths_Å": {"F124–S121": 1.69, "In103–F124": 3.97, "O118–S121": 3.34}}, {"state": "the path's end", "is": "a minimum", "energy_eV": -2.01, "lengths_Å": {"F124–S121": 3.09, "In103–F124": 2.21, "O118–S121": 1.69}, "bonded_neighbours_Å": {"In103": "O85 2.12, O88 2.13, O115 2.15, O83 2.21, O118 2.36, F124 2.21", "O118": "S121 1.69, In100 2.33, In103 2.36, In95 2.37", "S121": "F125 1.57, F123 1.59, F122 1.70, O118 1.69", "F124": "In103 2.21, In97 2.34"}, "bader_charges_e": {"In103": 1.97, "O118": -1.22, "S121": 2.46, "F124": -0.79, "sum over the atoms from the gas": -0.28}, "gap_eV": {"r²SCAN+rVV10": 1.42, "HSE06-D3(BJ)": 2.39}, "dipole_e_Å": -0.42, "other_bonds_since_the_reactants": "In97–F124 formed"}]}, "structures": {"about": "Positions in Å of the reacting groups and the atoms that hold them, with the vacuum along +z. The minima and saddles are r²SCAN+rVV10's. The slab is periodic in its plane, so two bonded atoms may be printed a cell apart.", "the path's start": "O83 12.72 0.95 11.92; O85 10.67 -1.72 12.13; O88 9.05 0.69 12.39; In95 12.52 -2.80 12.89; In97 9.26 -3.30 12.65; In100 14.33 0.00 13.19; In103 11.06 0.19 13.05; O115 10.91 2.26 13.64; O118 12.56 -0.94 14.02; S121 12.61 -1.06 17.36; F122 12.07 -1.86 18.59; F123 12.51 0.40 17.88; F124 11.01 -0.91 16.86; F125 14.12 -1.14 18.06", "the path's end": "O83 12.64 0.86 12.02; O85 10.86 -1.70 12.03; O88 8.99 0.72 12.28; In95 12.54 -2.93 12.72; In97 9.30 -3.08 12.80; In100 14.37 0.03 13.10; In103 10.86 0.13 13.11; O115 10.85 2.21 13.66; O118 12.60 -1.06 14.16; S121 12.32 -1.40 15.79; F122 12.11 -1.53 17.47; F123 11.70 0.05 15.95; F124 9.63 -1.30 14.28; F125 13.84 -1.12 16.10"}, "run_times": ["search for the step's paths with the learned potential PET-MAD and D3(BJ) (125 atoms): 1,899 s on 16 vCPUs (AMD EPYC).", "starts for a second search with the learned potential PET-MAD and D3(BJ) (125 atoms): 381 s on 8 vCPUs (AMD EPYC).", "searches for saddles and their ends with a learned potential, and not DFT (125 atoms): 111 s on one shared H100.", "single points on a second search's paths with the learned potential PET-MAD and D3(BJ) (125 atoms): 97 s on 4 vCPUs (AMD EPYC).", "r²SCAN+rVV10 relaxation in VASP, with the learned potential PET-MAD choosing the steps, 6 runs (120 to 125 atoms): 593 to 2,546 s each on 32 vCPUs (AMD EPYC, Intel Xeon).", "r²SCAN+rVV10 single point in VASP, after a rough start in RPBE, 8 runs (120 to 125 atoms): 373 to 916 s each on 32 vCPUs (AMD EPYC, Intel Xeon).", "r²SCAN+rVV10 relaxation of a molecule in VASP, with the learned potential PET-MAD choosing the steps (5 atoms): 310 s on 8 vCPUs (AMD EPYC).", "r²SCAN+rVV10 single point of a molecule in VASP, after a rough start in RPBE (5 atoms): 101 s on 8 vCPUs (AMD EPYC).", "r²SCAN+rVV10 search for saddles and their ends in VASP, with the learned potential PET-MAD choosing the steps (125 atoms): 4,361 s on 32 vCPUs (Intel Xeon).", "rev-vdW-DF2 single point in VASP, after a rough start in RPBE, 4 runs (120 to 125 atoms): 483 to 782 s each on 16 vCPUs (AMD EPYC).", "RPBE single point in VASP, after a rough start in RPBE, 4 runs (120 to 125 atoms): 566 to 675 s each on 16 vCPUs (AMD EPYC, Intel Xeon).", "HSE06-D3(BJ) single point in VASP, after a rough start in RPBE, 4 runs (120 to 125 atoms): 1,579 to 2,048 s each on 32 vCPUs (AMD EPYC, Intel Xeon).", "rev-vdW-DF2 single point of a molecule in VASP, after a rough start in RPBE (5 atoms): 42 s on 8 vCPUs (AMD EPYC).", "RPBE single point of a molecule in VASP, after a rough start in RPBE (5 atoms): 24 s on 8 vCPUs (AMD EPYC).", "HSE06-D3(BJ) single point of a molecule in VASP, after a rough start in RPBE (5 atoms): 31 s on 8 vCPUs (AMD EPYC).", "r²SCAN+rVV10 force constants by finite differences in VASP, 3 runs (120 to 125 atoms): 14,431 to 20,881 s each on 32 vCPUs (AMD EPYC, Intel Xeon).", "r²SCAN+rVV10 force constants by finite differences in VASP (5 atoms): 965 s on 8 vCPUs (Intel Xeon)."]}